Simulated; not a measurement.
{"formula": "Sr2MnF6", "space_group": "P4_2/mnm", "property": "magnetocrystalline anisotropy and orbital moments", "method": {"name": "r²SCAN with spin–orbit coupling, in the projected form, by second variation, without the spins' canting", "program": "dft", "known_error": "On insulators with first-row d³ or high-spin d⁵ ions in our tests, it missed the measured anisotropy by up to 0.35 meV per magnetic atom. On eight of those in the DFT code, second variation missed by up to 0.13 meV, which was half of that crystal's measured value, and gave the wrong sign for one with a tiny anisotropy. r²SCAN has no unique form for spins that can tilt. On 60 random magnets with small cells, in the DFT code but with older PAW data and coarser k-meshes, the spin–orbit part in its multicollinear form, which we trust less, differed from the projected form's by a median of 21%, and had the other sign for 6."}, "notes": ["These values belong to the calculated collinear order, which may well not be the real one, and another order would have others.", "The anisotropy is for 0 K, and includes the dipolar energy.", "The remaining notes are on the crystal's structure and ground state.", "In our tests on five chlorides and bromides, the gap in r²SCAN with a U was up to 1.5 eV too narrow. We have tested no fluoride, whose gap may be several eV too narrow.", "r²SCAN+U can choose the wrong magnetic order, or give one to a crystal that really has none."], "caution": "Some of these results are doubtful; see the notes after them.", "structure": {"cell": {"a": 5.299, "c": 10.972}, "sites": [["Sr", "4e", 0, 0, 0.3345], ["Mn", "2a", 0, 0, 0], ["F", "4f", 0.2849, 0.2849, 0], ["F", "8j", 0.318, 0.318, 0.3485]], "relaxed_in": "r²SCAN+U (U = 1.7 eV on Mn)", "starting_structure": "a calculated one from the Alexandria database"}, "values": {"anisotropy_constant_MJ_per_m3": -0.0017, "anisotropy_energy_meV_per_magnetic_atom": -0.0017, "easy_plane_at_right_angles_to": "c", "direction_is_clear_of_the_known_error": false, "spin_magnetisation_T": 0.38}, "ground_state": {"method": "r²SCAN+U", "program": "dft", "energy_above_hull_meV_per_atom": 104, "magnetic_order": "ferromagnetic", "kind_of_order_is_decided_in_this_method": false}, "notes_on_the_results": {"notes": ["Spin–orbit coupling is added to the collinear state by second variation. In r²SCAN the spin moments within atomic spheres are Mn 4.28 μB. This calculation leaves out the U, so its moments and gap differ from the ground state's. Without spin–orbit coupling, and on a rough k-mesh, the gap is about 3.2 eV.", "The spins come out lying in the plane at right angles to c. Along c they cost 0.0017 meV per magnetic atom more, so K = −0.0017 MJ/m³. K is less than semilocal functionals usually miss by in an insulator, so which direction is easier isn't settled.", "In meV per magnetic atom, the energy along a less that along c is made of +0.0036 from spin–orbit coupling in second variation and −0.0053 from the dipolar fields between the atoms (without a sample's shape). Half the change in each element's spin–orbit energy is Sr +0.0014, Mn +0.0062, F −0.0037. That splits what two elements cause together equally between them, and would add up to the first part if second order were exact.", "Orbital moments projected on orthogonalised (Löwdin) atomic orbitals are all under 0.002 μB.", "The anisotropy field 2|K|/M would be 0.0116 T, but no field, magnetic hardness or energy product is given as a value, since K's sign isn't settled.", "The dipolar part is summed over the spin density of the run without spin–orbit coupling. It leaves out each atom's field on itself, taking an atom to be all the points that lie nearest to it. With touching spheres as the atoms, it would be −0.0119 meV per magnetic atom, in place of −0.0053.", "In its projected form, r²SCAN sees the spin density only along the direction that is being tested, so a tilt of the spins away from that direction has no exchange field. Symmetry lets the spins cant when they lie along some of these directions. The projected form leaves out the energy of that canting, which can exceed the whole anisotropy, and reverse its sign. Second variation in the multicollinear form, which includes canting but can also give an ion a false anisotropy, above all one of spin ½, would make the whole energy along a less that along c +0.0032 meV per magnetic atom, in place of −0.0017, and c the easiest direction.", "The finest k-mesh has 600 points, with a smearing of 0.05 eV. The directions are compared by their free energies at that smearing. The PAW data and the cutoff, of 627 eV, are the defaults of the DFT code.", "The remaining notes are on the crystal's structure and ground state.", "The magnetic order is undecided, since the lowest states are too close to rank with confidence.", "The gap depends on the order: in r²SCAN+U and on the same k-points, another state, with opposed spins and no net moment, has a gap that is 0.18 eV wider."]}, "run_times": {"this_property": ["r²SCAN single point (18 atoms, 75 k-points, spin-polarised): 30 s on 4 vCPUs (Intel Xeon).", "NumPy and SciPy, dipolar sum over the spin density: 27 s on 4 vCPUs (Intel Xeon).", "r²SCAN single point with force-theorem magnetic anisotropy, continued from the converged state, 2 runs (18 atoms, 75 k-points, 600-point k-mesh for the non-self-consistent bands, spin-polarised): 4.5 to 5.2 min each on 4 vCPUs (Intel Xeon).", "Together these used 43 vCPU-minutes."]}}